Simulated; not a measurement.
{"formula": "BiInSn2Te5", "space_group": "Cmc2_1", "property": "orbital make-up of the electronic states", "method": {"name": "r²SCAN+rVV10, with Löwdin's projections of the states", "program": "our DFT code", "known_error": "In our tests on 61 crystals, our DFT code and VASP agreed within 0.05 eV on a centre and 1 point on a share nine times in ten, but another choice of orbitals often changes a share by 10 to 60% of itself, and typically moves a centre by 0.1 eV, or by 0.3 for an early metal's d and 0.7 for a metal's p."}, "notes": ["Our DFT code projects the states on free atoms' orbitals, made orthogonal by Löwdin's method, and our own script averages over energy, so counts and shares are approximate.", "A shell's centre is the mean energy of the middle 80% of its filled states, over all its element's atoms, and its marks are the means around their 10% and 90% points. Its count includes its share of the bonds, so a formally empty shell has one too.", "Energies are from the valence-band top, and states are counted down to −17 eV. A shell may have gaps between its marks, so its centre is a mean and needn't be a level. Weight in a distant band can pull a mark far out, and the centre too.", "The shares of the highest filled and the lowest empty state are means over any states that are degenerate with them. Those within 0.3 eV can differ, since a flatter band nearby can outweigh that state.", "The rest of the states lies in shells that aren't named, such as most elements' outer s, or in no orbital, as between the atoms.", "These states are calculated without spin–orbit coupling, which would split Bi 6p, In 5p, Sn 5p and Te 5p, and could mix or swap the make-up of the band edges.", "The remaining notes are on the crystal's structure and ground state.", "The ground state's band edges weren't searched for again with spin–orbit coupling, so its gap with that may be too wide. The ground state's two gaps alone don't show whether spin–orbit coupling has inverted the bands.", "Without spin–orbit coupling, the gap in r²SCAN+rVV10 of a compound of Pb, Bi or Po can be far wider than the real one, as it is in PbTe and Bi₂Te₃.", "With spin–orbit coupling a gap in r²SCAN+rVV10 is usually too narrow, unless the bands are inverted, so it needn't be nearer the real one than the gap without."], "structure": {"cell": {"a": 4.348, "b": 19.713, "c": 14.19}, "sites": [["Bi", "4a", 0, 0.1991, 0], ["In", "4a", 0, 0.448, 0.3998], ["Sn", "4a", 0, 0.1222, 0.2945], ["Sn", "4a", 0, 0.1415, 0.6443], ["Te", "4a", 0, 0.034, 0.0211], ["Te", "4a", 0, 0.2936, 0.6613], ["Te", "4a", 0, 0.31, 0.3441], ["Te", "4a", 0, 0.3538, 0.9977], ["Te", "4a", 0, 0.4764, 0.7372]], "relaxed_in": "r²SCAN+rVV10", "starting_structure": "a calculated one from the Alexandria database"}, "values": {"filled_shells": {"Bi 6s": {"electrons_per_atom": 2.0, "centre_eV": -10.59, "lower_mark_eV": -12.7, "upper_mark_eV": -4.2}, "Bi 6p": {"electrons_per_atom": 2.6, "centre_eV": null, "lower_mark_eV": null, "upper_mark_eV": -1.5}, "In 5s": {"electrons_per_atom": 1.1, "centre_eV": -5.95, "lower_mark_eV": -11.3, "upper_mark_eV": -3.2}, "In 5p": {"electrons_per_atom": 1.8, "centre_eV": null, "lower_mark_eV": null, "upper_mark_eV": -1.1}, "Sn 5s": {"electrons_per_atom": 1.9, "centre_eV": -5.88, "lower_mark_eV": -8.5, "upper_mark_eV": -1.0}, "Sn 5p": {"electrons_per_atom": 1.9, "centre_eV": null, "lower_mark_eV": null, "upper_mark_eV": -0.8}, "Te 5s": {"electrons_per_atom": 1.8, "centre_eV": -10.68, "lower_mark_eV": -11.9, "upper_mark_eV": -6.7}, "Te 5p": {"electrons_per_atom": 4.3, "centre_eV": -2.15, "lower_mark_eV": -5.1, "upper_mark_eV": -0.6}}, "shares_within_0.3_eV_of_the_valence_band_top_percent": {"Te 5p": 75, "Sn 5s": 11, "Sn 5p": 6, "Bi 6s": 3, "In 5p": 1, "Bi 6p": 1, "Te 5s": 1, "the rest": 2}, "shares_within_0.3_eV_of_the_conduction_band_bottom_percent": {"Sn 5p": 58, "Te 5p": 16, "Bi 6p": 15, "Te 5s": 4, "In 5s": 1, "Sn 5s": 1, "In 5p": 1, "the rest": 4}, "shares_of_the_highest_filled_state_percent": {"Te 5p": 77, "Sn 5s": 14, "Sn 5p": 3, "Te 5s": 2, "Bi 6p": 1, "In 5s": 1, "In 5p": 1, "the rest": 2}, "shares_of_the_lowest_empty_state_percent": {"Sn 5p": 64, "Bi 6p": 17, "Te 5p": 12, "In 5s": 1, "Sn 5s": 1, "the rest": 4}}, "ground_state": {"method": "r²SCAN+rVV10", "program": "our DFT code", "energy_above_hull_meV_per_atom": 35, "magnetic_order": "none"}, "notes_on_the_results": {"notes": ["Part of Bi 6p lies far down, among the s bands, which pull its lower mark down to −9.0 eV, and can pull its centre too, which comes out at −3.50 eV, so neither is given as a value.", "Part of In 5p lies far down, among the s bands, which pull its lower mark down to −11.2 eV, and can pull its centre too, which comes out at −4.61 eV, so neither is given as a value.", "Part of Sn 5p lies far down, among the s bands, which pull its lower mark down to −9.3 eV, and can pull its centre too, which comes out at −2.86 eV, so neither is given as a value."]}, "run_times": {"this_property": ["Our DFT code, r²SCAN+rVV10 single point with density of states (18 atoms, 147 k-points, 676-point k-mesh for the density of states): 4.9 min on 16 vCPUs (AMD EPYC)."]}}